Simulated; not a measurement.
{"formula": "Nb2Co7", "space_group": "Fmmm", "property": "magnetic ground state among collinear orders", "method": {"name": "r²SCAN", "program": "dft", "known_error": "On metals of V to Ni other than oxides and halides in our tests, it told rightly whether a magnet has a net moment or is an antiferromagnet in 82 of 96, made strong magnets' net moments 14% too large on average, and gave moments to 13 of 22 that have no magnetic order. Its competing phases and elements may have used one too. Put on one zero, their energies agreed within 0.13 meV per atom in nine of ten, but about one magnetic run in fifty ended in another state."}, "notes": ["The moments are spins alone, and a site's is that within a sphere whose radius is about 0.4 of its atom's shortest bond.", "A label such as Co1 counts that element's sites, in the structure's order.", "Moments that are too large can reverse the polarisation's sign, as they do in iron.", "r²SCAN puts the magnetic metals Cr, Fe and Co too low in energy beside many of their compounds, so one that has been made can seem unstable, most of all where that element is among its competing phases.", "In our tests r²SCAN made most magnetic metals' net moments too large, a few by over half. A weak moment can be several times too large, and even a large one may not be real."], "caution": "Some of these results are doubtful; see the notes after them.", "structure": {"cell": {"a": 4.455, "b": 8.308, "c": 11.885}, "sites": [["Nb", "8i", 0, 0, 0.3665], ["Co", "4a", 0, 0, 0], ["Co", "8e", 0.25, 0.25, 0], ["Co", "16m", 0, 0.1625, 0.1764]], "relaxed_in": "r²SCAN", "starting_structure": "a calculated one from the Materials Cloud three-dimensional crystals database, as copied in the data set Massive Atomic Diversity"}, "values": {"magnetic_order": "ferromagnetic", "kind_of_order_is_decided_in_this_method": true, "net_moment_μB_per_formula_unit": 9.76, "magnetisation_T": 1.03, "site_moments_μB": {"Nb": -0.29, "Co1": 1.48, "Co2": 1.79, "Co3": 1.57}, "spin_polarisation_at_fermi_level_percent": -44, "list_of_orders": [{"order": "parallel spins", "energy_meV_per_magnetic_atom": 0}, {"order": "spins opposed in none of the Co2–Co2 pairs at 2.23 Å, none of the Co3–Co3 pairs at 2.28 Å, none of the Co1–Co2 pairs at 2.36 Å and all of the Co2–Co3 pairs at 2.48 Å", "energy_meV_per_magnetic_atom": 50}, {"order": "spins opposed in none of the Co2–Co2 pairs at 2.23 Å, all of the Co3–Co3 pairs at 2.28 Å, none of the Co1–Co2 pairs at 2.36 Å and none of the Co2–Co3 pairs at 2.48 Å", "energy_meV_per_magnetic_atom": 59}, {"order": "spins opposed in all of the Co2–Co2 pairs at 2.23 Å, none of the Co3–Co3 pairs at 2.28 Å, half of the Co1–Co2 pairs at 2.36 Å and half of the Co2–Co3 pairs at 2.48 Å", "energy_meV_per_magnetic_atom": 125}]}, "ground_state": {"method": "r²SCAN", "program": "dft", "energy_above_hull_meV_per_atom": 11}, "notes_on_the_results": {"notes": ["By their coarse meshes of k-points, the list's energies can be several meV off.", "The polarisation is averaged over about 0.1 eV, and is negative since it favours the minority spin.", "The crystal's relaxation began in space group C2/m with 9 atoms in the primitive cell, and ended within 0.03 Å of the higher symmetry of space group Fmmm.", "The opposed moments on Nb are too small to count in the order's name, and over 0.5 μB they would make it ferrimagnetic.", "This is the lowest state found from 16 collinear starts. The list's distances and energies, per Co, are from rougher runs with fewer k-points, on the structure relaxed from parallel spins. With the two compared states relaxed and with the full k-points, the best other state lies 40 meV per Co higher. The list leaves out further states, from +70 up."]}}